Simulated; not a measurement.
{"formula": "CoAu2InO6", "space_group": "C2/c", "property": "electric field gradients and quadrupole couplings", "method": {"name": "r²SCAN+U (U = 2.3 eV on Co)", "program": "dft", "known_error": "These runs use the DFT code's usual PAW data, as the ground state did."}, "notes": ["The gradients are for atoms at rest. Vzz is the tensor's principal value of largest size. A coupling is the size of eQVzz/h, for the isotope's tabulated quadrupole moment Q (Stone, IAEA, INDC(NDS)-0833, 2021). A site's number counts its element's sites in the structure's order.", "Spin–orbit coupling is left out, which can move the gradients at and beside Au and In. In our tests it moved some heavy elements' by next to nothing, and Bi's in Bi₂Se₃ by over half.", "The remaining notes are on the crystal's structure and ground state.", "In a compound of low-spin Fe, Co or Ni without moments, the gap in r²SCAN+U can be too wide as well as too narrow."], "values": {"sites": {"Co": {"Vzz_1e21_V_per_m2": 5.75, "asymmetry": 0.21, "isotope": "59Co", "quadrupole_coupling_size_MHz": 58.4, "highest_NQR_line_MHz": 12.5}, "Au": {"Vzz_1e21_V_per_m2": 9.74, "asymmetry": 0.52, "Vzz_axis": "at 58° to its shortest bond (to O)", "isotope": "197Au", "quadrupole_coupling_size_MHz": 129, "highest_NQR_line_MHz": 67.3}, "In": {"Vzz_1e21_V_per_m2": 16.7, "asymmetry": 0.32, "isotope": "115In", "quadrupole_coupling_size_MHz": 312, "highest_NQR_line_MHz": 51.6}, "O1": {"Vzz_1e21_V_per_m2": -11.9, "asymmetry": 0.74, "isotope": "17O", "quadrupole_coupling_size_MHz": 7.34, "highest_NQR_line_MHz": 2.03}, "O2": {"Vzz_1e21_V_per_m2": -9.51, "asymmetry": 0.78, "isotope": "17O", "quadrupole_coupling_size_MHz": 5.88, "highest_NQR_line_MHz": 1.61}, "O3": {"Vzz_1e21_V_per_m2": -16.0, "asymmetry": 0.57, "isotope": "17O", "quadrupole_coupling_size_MHz": 9.93, "highest_NQR_line_MHz": 2.82}}}, "structure": {"cell": {"a": 11.882, "b": 7.233, "c": 5.523, "beta": 105.43}, "sites": [["Co", "4e", 0, 0.1022, 0.25], ["Au", "8f", 0.2491, 0.356, 0.2608], ["In", "4e", 0, 0.6515, 0.25], ["O", "8f", 0.0794, 0.3004, 0.1425], ["O", "8f", 0.0806, 0.0883, 0.6147], ["O", "8f", 0.1788, 0.3938, 0.7317]], "relaxed_in": "r²SCAN+U (U = 2.3 eV on Co)", "starting_structure": "a calculated one from the Alexandria database"}, "ground_state": {"method": "r²SCAN+U", "program": "dft", "energy_above_hull_meV_per_atom": 80, "magnetic_order": "none"}, "notes_on_the_results": {"notes": ["By Löwdin's projections in the DFT code, Au's d orbitals hold 9.00 electrons, and dxy + dx²−y² − (dxz + dyz)/2 − dz² is +0.26, with z along the axis of Vzz. These counts move charge from anions to cations, so they compare only between sites with like neighbours, and to about 0.03 electron. A positive imbalance makes Vzz more positive, but uneven p orbitals, which aren't counted, often outweigh it.", "The gradient at Au is less sure than the known error says. Those of linear gold(I) were 11 to 38% too small, and those of square-planar gold(III) up to 1.9 mm/s off, most of all where the measured one is near zero."]}, "run_times": {"this_property": ["r²SCAN+U single point with electric field gradients (20 atoms, 175 k-points): 78 s on 4 vCPUs (Intel Xeon).", "r²SCAN+U single point (20 atoms, 175 k-points): 34 s on 16 vCPUs (Intel Xeon).", "Together these used 14 vCPU-minutes."]}}